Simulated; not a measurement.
{"formula": "Zn2SnO4", "space_group": "Imma", "property": "Seebeck coefficient against doping and temperature", "of": {"carriers": "holes"}, "method": {"name": "Boltzmann equation at a constant relaxation time, on HSE06's bands with spin–orbit coupling, as our own script fitted them to its levels and r²SCAN's", "program": "The DFT code and BoltzTraP2 26.3.1"}, "notes": ["BoltzTraP2 interpolated the bands from 181 k-points that symmetry leaves distinct, and misses further points near the edges by about 1 meV.", "Each mass is that of one parabolic band with as many holes and the same conductivity or Seebeck coefficient.", "While one sign of carrier conducts, the coefficient depends on how the relaxation time changes with energy, and not on its length. The second set of values has scattering in proportion to the density of states, which in doped crystals missed measurements by more, nearly always falling short, and sometimes had the wrong sign.", "Doping only moves the Fermi level in the static crystal's bands, which is crude at 10²¹ per cm³. Phonon drag and polarons are left out, and whether the crystal can be so doped or so heated isn't calculated.", "The remaining notes are on the crystal's structure and ground state.", "The gap of an oxide of Zn, Cd, In or tetravalent Sn in r²SCAN is often half the real one."], "caution": "Some of these results are doubtful; see the notes after them.", "values": {"net_doping_per_cm3": [1e+18, 1e+19, 1e+20, 1e+21], "seebeck_coefficient_microvolt_per_K": {"300 K": [733, 534, 337, 140], "600 K": [774, 576, 377, 173], "900 K": [796, 597, 398, 196]}, "seebeck_coefficient_with_scattering_by_density_of_states_microvolt_per_K": {"300 K": [714, 516, 324, 161], "600 K": [785, 587, 389, 188], "900 K": [799, 601, 402, 198]}, "seebeck_coefficient_by_axis_microvolt_per_K": {"a": {"300 K": [736, 537, 340, 142], "600 K": [774, 575, 376, 172], "900 K": [789, 590, 392, 187]}, "b": {"300 K": [659, 460, 262, 61], "600 K": [747, 550, 354, 183], "900 K": [920, 723, 528, 364]}, "c": {"300 K": [654, 456, 262, 125], "600 K": [929, 736, 543, 383], "900 K": [1043, 846, 648, 446]}}, "conductivity_over_relaxation_time_1e18_per_ohm_m_s": {"300 K": [0.013, 0.13, 1.3, 12], "600 K": [0.012, 0.12, 1.2, 11], "900 K": [0.011, 0.11, 1.0, 10]}, "conductivity_over_relaxation_time_by_axis_1e18_per_ohm_m_s": {"a": {"300 K": [0.038, 0.38, 3.8, 36], "600 K": [0.034, 0.34, 3.4, 33], "900 K": [0.03, 0.3, 3.0, 29]}, "b": {"300 K": [0.0013, 0.013, 0.12, 0.73], "600 K": [0.00071, 0.0071, 0.069, 0.54], "900 K": [0.00078, 0.0079, 0.078, 0.79]}, "c": {"300 K": [0.00015, 0.0015, 0.014, 0.076], "600 K": [0.00016, 0.0016, 0.016, 0.18], "900 K": [0.0004, 0.004, 0.041, 0.49]}}, "fermi_level_below_the_valence_band_top_eV": {"300 K": [-0.16, -0.1, -0.04, 0.04], "600 K": [-0.36, -0.24, -0.12, 0.01], "900 K": [-0.58, -0.4, -0.22, -0.02]}, "conductivity_mass_in_electron_masses": {"300 K": [2.2, 2.2, 2.2, 2.3], "600 K": [2.4, 2.4, 2.4, 2.5], "900 K": [2.7, 2.7, 2.7, 2.8]}, "seebeck_mass_in_electron_masses": {"300 K": [6.4, 6.4, 6.3, 5.6], "600 K": [4.4, 4.4, 4.3, 3.8], "900 K": [3.5, 3.5, 3.4, 3.1]}, "highest_power_factor_over_relaxation_time_1e10_W_per_m_K2_s": {"300 K": 26, "600 K": 34, "900 K": 39}, "doping_at_that_power_factor_per_cm3": {"300 K": 7e+20, "600 K": 8e+20, "900 K": 1e+21}, "seebeck_coefficient_at_that_power_factor_microvolt_per_K": {"300 K": 177, "600 K": 191, "900 K": 196}, "gap_of_these_bands_eV": 2.82}, "structure": {"cell": {"a": 5.996, "b": 6.236, "c": 8.672}, "sites": [["Zn", "4c", 0.25, 0.25, 0.25], ["Zn", "4e", 0, 0.25, 0.641], ["Sn", "4a", 0, 0, 0], ["O", "8h", 0, 0.0168, 0.2348], ["O", "8i", 0.2332, 0.25, 0.0008]], "relaxed_in": "r²SCAN", "starting_structure": "a calculated one from the Materials Project"}, "ground_state": {"method": "r²SCAN", "program": "dft", "energy_above_hull_meV_per_atom": 19, "magnetic_order": "none"}, "notes_on_the_results": {"notes": ["The bands are r²SCAN's, corrected by a fit to HSE06's own levels at 38 k-points. Near the edges the fit misses a point that is left out of it by about 3 meV, on average.", "The bands have a gap of 2.82 eV, against a gap of 1.59 eV in r²SCAN with spin–orbit coupling.", "Within 0.3 eV of their top, the valence bands have maxima at Γ (one valley).", "The values without an axis are for grains of all orientations side by side. It can conduct under 5% as well along b and along c as it does at best, so the coefficient there is of little use.", "The highest power factor is sought among the dopings of 10¹⁷ to 10²¹ per cm³ that give the coefficient the carriers' own sign, and leave the Fermi level within 0.5 eV of the gap. At 900 K it is still rising at one of those limits.", "The remaining notes are on the crystal's structure and ground state.", "Learned potentials relaxed some other structures of this formula and put them higher, and DFT didn't calculate them, so one may still be lower."], "on_the_method": {"known_error": "In our only tests with gaps over 1 eV in r²SCAN, on three oxides and TiCoSb, whose gaps reach 2.2 eV, it fell short of all 14 measured coefficients, typically by a third."}}, "run_times": {"this_property": ["r²SCAN+SOC single point with band energies, 5 runs (14 atoms, 4×4×4 k-mesh): from 9 s (bands at 8 k-points) to 23 s (bands at 69 k-points) on 16 vCPUs (AMD EPYC), summing to 91 s.", "Gaussian-process model of a hybrid's correction to the bands, 3 runs: 1 to 2 s each on 4 vCPUs (AMD EPYC), summing to 5 s.", "HSE06+SOC single point with band energies, 2 runs (14 atoms, 3×3×3 k-mesh, light settings): 1.8 min (bands at 18 k-points) and 2.5 min (bands at 12 k-points) on 16 vCPUs (AMD EPYC).", "BoltzTraP2, band interpolation and Boltzmann transport (14 atoms, 11 bands, 181 irreducible k-points): 6 s on 4 vCPUs (AMD EPYC).", "BoltzTraP2, band interpolation and search for valleys (14 atoms, 11 bands, 181 irreducible k-points): 4 s on 4 vCPUs (AMD EPYC).", "Together these used 93 vCPU-minutes."]}}